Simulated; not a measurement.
{"formula": "Ca2LaRuC4", "space_group": "C2/m", "property": "Bader charges", "method": {"name": "r²SCAN, with Bader's analysis of the density", "program": "our DFT code", "known_error": "In our tests on over 100 crystals, our DFT code's and VASP's mean charges of an element differed by 0.01 e in the median, and by about 0.3 e at most, in perchlorates, where our DFT code's match a calculation with all the electrons."}, "notes": ["Sites are numbered by element in the order of the structure's list, and are given only where an element's atoms differ by 0.05 e or more.", "A Bader charge is not an oxidation state: in a salt it's usually smaller, and in an alloy it also counts how the atoms share the space.", "Our own script averages the atoms' charges, and gives any maximum of the density on a bond between two like atoms of a non-metal or metalloid to those atoms.", "Electrons between the atoms, as in an electride, count as an atom's unless the density has a maximum there."], "structure": {"cell": {"a": 16.832, "b": 3.755, "c": 4.335, "beta": 99.54}, "sites": [["Ca", "4i", 0.1774, 0, 0.7115], ["La", "2a", 0, 0, 0], ["Ru", "2d", 0, 0.5, 0.5], ["C", "4i", 0.3289, 0, 0.7749], ["C", "4i", 0.394, 0, 0.6516]], "relaxed_in": "r²SCAN", "starting_structure": "a calculated one from the Open Quantum Materials Database"}, "values": {"mean_charges_e": {"Ca": 1.46, "La": 1.4, "Ru": -0.54, "C": -0.95}, "charges_of_unlike_sites_e": {"C1": -0.92, "C2": -0.97}, "mean_basin_volumes_Å3": {"Ca": 13.9, "La": 21.0, "Ru": 21.5, "C": 16.2}}, "ground_state": {"method": "r²SCAN", "program": "our DFT code", "energy_above_hull_meV_per_atom": 72, "magnetic_order": "none"}, "run_times": {"this_property": ["Our DFT code, r²SCAN single point with Bader charges (8 atoms, 675 k-points): 11 s on 16 vCPUs (AMD EPYC)."]}}